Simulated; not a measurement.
{"formula": "Zn2MnWO6", "space_group": "P2_1/c", "property": "orbital make-up of the electronic states", "method": {"name": "r²SCAN+U (U = 1.7 eV on Mn and 3 eV on W), with Löwdin's projections of the states", "program": "our DFT code", "known_error": "In our tests on eleven compounds of Cr to Ni, VASP's U, which acts on other orbitals than our DFT code's, gave the d states 1 to 9 points more of the valence edge, in one made the lowest empty state another band's, and moved the d states' centre up by up to 0.4 eV and the anion's p down by up to 0.6 in the five where those were compared, while another choice of orbitals often changes a share by 10 to 60% of itself."}, "notes": ["Our DFT code projects the states on free atoms' orbitals, made orthogonal by Löwdin's method, and our own script averages over energy, so counts and shares are approximate.", "A shell's centre is the mean energy of the middle 80% of its filled states, over all its element's atoms, and its marks are the means around their 10% and 90% points. Its count includes its share of the bonds, so a formally empty shell has one too.", "What a shell has below the lowest energy that is counted, as in the 2s bands of N, O and F, is left out, so its count can be short.", "In our tests against measurement (in arXiv:1505.05245 and arXiv:2007.11150), r²SCAN put the d states of Zn and Cd 1.6 to 3.2 eV too high.", "Energies are from the valence-band top, and states are counted down to −12 eV, or −17 for Zn 3d. A shell may have gaps between its marks, so its centre is a mean and needn't be a level. Weight in a distant band can pull a mark far out, and the centre too.", "The U lowers the filled states of the shell that it acts on and raises the empty ones, so these figures depend on its size.", "The shares of the highest filled and the lowest empty state are means over any states that are degenerate with them. Those within 0.3 eV can differ, since a flatter band nearby can outweigh that state.", "The rest of the states lies in shells that aren't named, such as most elements' outer s, or in no orbital, as between the atoms. Most metals' empty p shells aren't projected on, so their neighbours' counts and shares take in part of that weight.", "These states are calculated without spin–orbit coupling, which would split W 5d.", "The remaining notes are on the crystal's structure and ground state.", "In our tests on oxides of divalent Mn or Ni, the gap in r²SCAN with a U was mostly too narrow, by up to 1.8 eV.", "With spin–orbit coupling a gap in r²SCAN+U is usually too narrow, so it needn't be nearer the real one than the gap without.", "r²SCAN+U can choose the wrong magnetic order, or give one to a crystal that really has none."], "caution": "The crystal's structure or ground state is in some doubt; see the notes after the results.", "values": {"filled_shells": {"Zn 3d": {"electrons_per_atom": 9.9, "centre_eV": -5.76, "lower_mark_eV": -6.8, "upper_mark_eV": -3.7}, "Mn 3d": {"electrons_per_atom": 5.1, "centre_eV": -2.64, "lower_mark_eV": -5.2, "upper_mark_eV": -0.5}, "W 5d": {"electrons_per_atom": 3.0, "centre_eV": -5.65, "lower_mark_eV": -7.2, "upper_mark_eV": -2.7}, "O 2p": {"electrons_per_atom": 5.1, "centre_eV": -3.97, "lower_mark_eV": -6.9, "upper_mark_eV": -1.7}}, "shares_within_0.3_eV_of_the_valence_band_top_percent": {"Mn 3d": 48, "O 2p": 42, "W 5d": 4, "Zn 3d": 1, "the rest": 5}, "shares_within_0.3_eV_of_the_conduction_band_bottom_percent": {"W 5d": 63, "O 2p": 18, "Mn 3d": 3, "the rest": 16}, "shares_of_the_highest_filled_state_percent": {"Mn 3d": 48, "O 2p": 46, "W 5d": 1, "Zn 3d": 1, "the rest": 5}, "shares_of_the_lowest_empty_state_percent": {"W 5d": 65, "O 2p": 16, "the rest": 19}}, "structure": {"cell": {"a": 5.244, "b": 5.235, "c": 9.324, "beta": 122.7}, "sites": [["Zn", "4e", 0.2231, 0.0249, 0.7384], ["Mn", "2a", 0, 0, 0], ["W", "2d", 0.5, 0, 0.5], ["O", "4e", 0.1541, 0.1044, 0.2729], ["O", "4e", 0.234, 0.6607, 0.0524], ["O", "4e", 0.4469, 0.191, 0.0881]], "relaxed_in": "r²SCAN+U (U = 1.7 eV on Mn and 3 eV on W)", "starting_structure": "a calculated one from the Alexandria database"}, "ground_state": {"method": "r²SCAN+U", "program": "our DFT code", "energy_above_hull_meV_per_atom": 101, "magnetic_order": "antiferromagnetic"}, "notes_on_the_results": {"notes": ["The remaining notes are on the crystal's structure and ground state.", "Another structure of this formula, one from the Materials Project in space group R3, lies 32 meV per atom below the crystal.", "The ground state's band edges weren't searched for again with spin–orbit coupling, so its gap with that may be too wide."]}, "run_times": {"this_property": ["Our DFT code, r²SCAN+U single point with density of states (40 atoms, 45 k-points, 539-point k-mesh for the density of states, spin-polarised): 2.0 min on 16 vCPUs (AMD EPYC)."]}}